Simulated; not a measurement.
{"property": "capture of carriers at a defect's level", "host": "crystalline InGaZnO₄, with Ga and Zn ordered in rows", "formula": "InGaZnO4", "space_group": "P2/m", "defect": "Mg on a site of Zn next to a vacancy of O", "symbol": "Mg_Zn–v_O", "level": "(+1/0)", "lies_on": "site 4 of O's 4 kinds (3 In and 1 Zn at a mean 2.12 Å in the crystal)", "series": ["Capture at the levels of Mg_Zn–v_O in crystalline InGaZnO₄, with Ga and Zn ordered in rows", "Capture at the (+1/0) level of Mg_Zn in crystalline InGaZnO₄, with Ga and Zn ordered in rows, alone and with a neighbouring defect", "Capture at the (+1/0) level of v_O in crystalline InGaZnO₄, with Ga and Zn ordered in rows, alone and with a neighbouring defect"], "method": "Every value is calculated by DFT, and not measured, in our plane-wave PAW DFT code. Each is under its method's name: the screened hybrid HSE06; DD-r²SCAN, which is r²SCAN with a share of 1/ε∞ = 0.247 of unscreened exact exchange; the middle-range hybrid HISS; or plain r²SCAN, whose gap is too narrow. The cell has 168 sites, on r²SCAN's lattice, with one mean-value k-point and smooth cutoffs centred on 510 eV (HSE06 and HISS) and 540 eV (DD-r²SCAN and r²SCAN). Each charge's start came from a search of many sites, shapes and spins in r²SCAN and HSE06, on an earlier build. HSE06 relaxed those starts. To find two states that a downhill path joins, one charge's structure is then given the other charge and relaxed. Each method relaxed both states at those spins, and followed each along the line through the minima, with closed shells kept unpolarised. Lower electronic states were searched for at both minima's structures, and not at the other points. The points take a looser SCF tolerance than the default, which moved a test's energy by under 0.2 meV. Where the carrier leaves its orbital on the defect, the difference of the two curves is extended as a straight line. Levels have Kumagai and Oba's correction (Phys. Rev. B 89, 195205), and count from that method's own band edges. The ions beyond the cell are added, as a second vibration that a point charge displaces, to the relaxation energies, Huang–Rhys factors, light, barriers and cross-sections. Cross-sections follow Alkauskas, Yan and Van de Walle (Phys. Rev. B 90, 075202), on each method's anharmonic curves. All take HSE06's electron–phonon coupling with the bands within 26 meV of the edge, uncorrected for the cell's charge, and a point charge's Sommerfeld factor at HSE06's harmonic mean mass. That analysis is by our own code. There is no spin–orbit coupling, dispersion term, vibrational entropy or narrowing of the gap by vibrations.", "lab_check": {"result": "This kind missed most of the marks that were set before it was compared with measurements. Only its levels passed. The figures are HSE06's, mostly for Si, Ge and GaN, and no gate oxide or silicon nitride was checked.", "levels": "Passed in HSE06 and DD-r²SCAN, and missed in the other two. 55 of 57 were found, and missed by 0.13 eV on average (10% of the gap), and by up to 0.67. DD-r²SCAN's missed by 0.13, HISS's by 0.18 and r²SCAN's by 0.28. Differences within a host missed by 0.14 eV, which is 90% of their mean size, though those over 0.2 eV had the right sign in 93% of pairs. The only three in oxides (Ga₂O₃ and ZnO) were all about 0.4 eV too shallow (34 to 71% of their depth). HSE06's gaps of GaN and AlN are 8% too narrow, and the other hybrids' 5 to 16% too wide. Oxides' gaps may be further off.", "relaxation_energies": "Missed. 20 were too large by 0.17 eV on average (53% of the measured mean), as an offset and not a factor, and the other hybrids' were larger still. In GaN about 0.07 eV of that comes from how the measured ones are defined. Changes within a host were good to 28%, and those over 0.1 eV had the right sign in 96% of pairs. Ten phonon energies were 37% too low, largely as they leave out the ions beyond the cell.", "light": "Missed. All 16 energies were too low, by 0.45 eV on average (17%; DD-r²SCAN's missed by 12% and HISS's by 11%) and by up to 1.3 in ZnO, though changes over 0.2 eV within a host all had the right sign. Ten widths in GaN were within 11% on average, but their order was unreliable.", "cross_sections": "Missed badly. 30 of 44 got a value. The 16 that release under three times their relaxation energy were off by a median factor of 10, and by up to 10⁵. The other 14 were off by a median factor of about 6,000, and by up to 10¹⁰ or more, nearly all too low, as were all 7 at attractive centres.", "barriers": "Missed. The cross-sections' own had a value for only 11, which missed by 0.02 eV on average, or as much as their size. Of the 16 classical barriers on the curves, 8 were under 0.1 eV, and the rest were 0.12 to 2.3 eV. So a high barrier or a small cross-section here doesn't show that the real capture is slow."}, "known_error": "A random sample, of 69 levels of 25 defects, was repeated in HSE06 in a cell about twice as large, at one k-point. In gaps over 2 eV the levels moved by 0.3% of the gap on average, the relaxation energies by 1.5% of their mean and the barriers by 5% of theirs. In narrower gaps those were 1.3%, 7% and 27%, the last mostly in a few cases. Cross-sections typically moved under twofold, but at worst by over 10⁵ (in Ge). By the later, fuller set of those repeats, about one in nine distances between the minima, and one in seven Huang–Rhys factors, moved by 10% or more. Searching 26 crossings in all coordinates changed their barriers by about 20% of their mean, and lowered 5 by over 0.1 eV. In a small cell, VASP's HSE06 repeated 172 sums of the two relaxation energies to 0.3% of their mean in the wider gaps, and to 0.5% in the narrower. In one more it ended in another electronic state, and was 55% higher. A barrier that rests on an extended curve is rough. Searching 61 defects again, with three times the random moves, found a lower state at 7 of their 183 stable charges (4%).", "definitions": "Q is the mass-weighted distance along the straight line from the higher charge's minimum (x = 0) to the lower's (x = 1). A charge's relaxation energy is its energy at the other's structure above its own minimum. Its phonon energy is from the cell's curvature along Q about that minimum, and its Huang–Rhys factor counts the phonons in its relaxation. A barrier on the curves is the least classical energy at which the two states meet, with the carrier at its band's edge. Tunnelling or a crossing off the line can make a real activation energy far lower, and a repulsive centre's field adds to it. Marcus's is (released − λ)²/4λ, for the mean relaxation energy λ, where the two are within twofold. A capture is inverted if it releases more than the final charge's relaxation energy. Light's energies are vertical ones, between the level and that band's edge. They're given where they lie in the gap and both charges keep the carrier on the defect, and don't show that it glows. A width is at half height, for a Gaussian. It takes one vibration along the line for all those in the cell, and so is narrower than they would give wherever soft and stiff ones both take part. A cross-section is for direct capture by many phonons alone, into one final structure, and is the coefficient over √(3kT/m), with the density-of-states mass. It leaves out capture through excited or hydrogen-like states, other vibrations, Auger capture and light, so a real one can be far larger. The carrier is taken to be in its band, though many oxides trap holes by themselves. A host's atom between the sites, with an empty site beside it, has sometimes just swung aside by about 1 Å, with its bonds whole. A small v is a vacancy.", "notes_with_values_in_HSE06_unless_they_name_another_method": ["Some of these results are doubtful; see the notes after them."], "band_gap_eV": {"HSE06": 3.02, "DD-r²SCAN": 4.08, "HISS": 4.04, "r²SCAN": 1.79}, "level_above_valence_band_eV": {"HSE06": 2.56, "DD-r²SCAN": 3.21, "HISS": 3.24, "r²SCAN": 1.59}, "distance_between_the_minima_u½Å": {"HSE06": 3.75, "DD-r²SCAN": 3.73, "HISS": 3.85, "r²SCAN": 3.62}, "longest_move_of_an_atom_Å": {"HSE06": 0.18, "DD-r²SCAN": 0.18, "HISS": 0.19, "r²SCAN": 0.17}, "part_of_each_relaxation_energy_from_ions_beyond_the_cell_eV": 0.26, "states": [{"charge": 1, "net_spin_μB": 1, "structure_in_HSE06": "One Mg lies on a 5-fold site of Zn, with 4 O at 1.91 to 2.03 Å. A 4-fold site of O is empty, 2.27 Å from the Mg.", "relaxation_energy_eV": {"HSE06": 0.96, "DD-r²SCAN": 1.03, "HISS": 1.12, "r²SCAN": 0.84}, "phonon_energy_meV": {"HSE06": 19, "DD-r²SCAN": 21, "HISS": 21, "r²SCAN": 18}, "Huang_Rhys_factor": {"HSE06": 40.0, "DD-r²SCAN": 41.0, "HISS": 44.0, "r²SCAN": 36.0}}, {"charge": 0, "net_spin_μB": 0, "structure_in_HSE06": "One Mg lies on a 5-fold site of Zn, with 4 O at 1.93 to 2.09 Å. A 4-fold site of O is empty, 2.18 Å from the Mg.", "relaxation_energy_eV": {"HSE06": 0.78, "DD-r²SCAN": 0.86, "HISS": 0.94, "r²SCAN": 0.66}, "phonon_energy_meV": {"HSE06": 20, "DD-r²SCAN": 21, "HISS": 22, "r²SCAN": 19}, "Huang_Rhys_factor": {"HSE06": 29.0, "DD-r²SCAN": 32.0, "HISS": 35.0, "r²SCAN": 25.0}}], "electron_capture": {"reaction": "Mg_Zn–v_O(+1) + e⁻ → Mg_Zn–v_O(0)", "centre": "attractive", "energy_released_eV": {"HSE06": 0.46, "DD-r²SCAN": 0.87, "HISS": 0.8, "r²SCAN": 0.2}, "barrier_on_the_curves_eV": {"HSE06": 0.04, "DD-r²SCAN": 0.0, "HISS": 0.01}, "Marcus's_barrier_eV": {"HSE06": 0.05, "DD-r²SCAN": 0.0, "HISS": 0.01, "r²SCAN": 0.1}, "absorbed_light_that_frees_the_carrier_eV": {"HSE06": 1.43, "DD-r²SCAN": 1.9, "HISS": 1.92, "r²SCAN": 1.04}, "doubts_on_the_cross_section": "A value over 1.7e-13 cm² passes what s-wave scattering allows at 300 K, so it only shows that the capture is very fast.", "direct_multiphonon_cross_section_at_300_K_cm²": {"HSE06": 7.2e-13, "DD-r²SCAN": 3.8e-12, "HISS": 2.8e-12, "r²SCAN": 5.8e-14}, "its_range_among_the_hybrids_in_decades": 0.7, "in_HSE06": {"coupling_eV_per_u½Å": 0.16, "coupling_taken_at": "Mg_Zn–v_O(0)", "Sommerfeld_factor_at_300_K": 6.9, "coefficient_at_300_K_cm³_per_s": 1.7e-05, "cross_section_cm²": {"150 K": 1e-12, "450 K": 5.8e-13}, "its_activation_energy_near_300_K_eV": -0.01}}, "hole_capture": {"reaction": "Mg_Zn–v_O(0) + h⁺ → Mg_Zn–v_O(+1)", "centre": "neutral", "energy_released_eV": {"HSE06": 2.56, "DD-r²SCAN": 3.21, "HISS": 3.24, "r²SCAN": 1.59}, "Marcus's_barrier_eV": {"HSE06": 0.81, "DD-r²SCAN": 1.36, "HISS": 1.19, "r²SCAN": 0.23}, "emitted_light_eV": {"HSE06": 1.59, "DD-r²SCAN": 2.18, "HISS": 2.12, "r²SCAN": 0.75}, "its_width_at_0_K_eV": {"HSE06": 0.43, "DD-r²SCAN": 0.45, "HISS": 0.46, "r²SCAN": 0.41}, "absorbed_light_that_frees_the_carrier_eV": {"DD-r²SCAN": 4.07}, "direct_multiphonon_cross_section_at_300_K_cm²": {"HSE06": 1.5e-23, "DD-r²SCAN": "under 1e-24", "HISS": "under 1e-24", "r²SCAN": 2.8e-18}, "in_HSE06": {"coupling_eV_per_u½Å": 0.002, "coupling_taken_at": "Mg_Zn–v_O(+1)", "Sommerfeld_factor_at_300_K": 1.0, "coefficient_at_300_K_cm³_per_s": 1.3e-16, "cross_section_cm²": {"150 K": "under 1e-24", "450 K": 3.4e-22}, "its_activation_energy_near_300_K_eV": 0.18}}, "agreement_between_methods": {"the_level_lies": {"in the gap's upper half": "HSE06, DD-r²SCAN, HISS and r²SCAN"}, "the_lower_barrier_on_the_curves_is": {"the electron's": "HSE06, DD-r²SCAN, HISS and r²SCAN"}, "the_electron's_capture_is": {"not inverted": "HSE06, HISS and r²SCAN", "inverted": "DD-r²SCAN"}, "the_hole's_capture_is": {"inverted": "HSE06, DD-r²SCAN, HISS and r²SCAN"}, "range_of_λ_among_the_hybrids_as_percent_of_its_mean": 17}, "atoms_in_HSE06": {"orbital_that_takes_the_carrier": "By Löwdin's projections at x = 0.5 and one k-point, which can make like atoms differ, it has 16% on In1 (mostly p), 13% on In2 (mostly p), 13% on In3 (mostly p), 7% on O5 (mostly p), 6% on O7 (mostly p) and 6% on O6 (mostly p), and 6% on the half of the atoms that is furthest from the defect.", "bonds_and_near_distances_that_change_most_Å_from_+1_to_0": ["In1–Mg1 3.871 → 3.620", "In1–In3 3.422 → 3.188", "In2–In1 3.410 → 3.192", "Ga2–O1 2.450 → 2.286", "Ga1–O2 2.435 → 2.283", "Zn2–O11 2.317 → 2.406", "In1–O8 2.117 → 2.194", "O9–Zn3 2.396 → 2.322", "Zn1–O10 2.315 → 2.384"], "shortest_distances_between_a_vacancy's_neighbours_Å": ["In–In 3.41 → 3.19 (3.32 in the perfect crystal)", "In–In 3.42 → 3.19 (3.32 in the perfect crystal)", "In–In 3.43 → 3.22 (3.30 in the perfect crystal)", "In–Mg 3.84 → 3.64 (3.54 in the perfect crystal)", "In–Mg 3.85 → 3.64 (3.54 in the perfect crystal)", "In–Mg 3.87 → 3.62 (3.57 in the perfect crystal)"], "columns": "atom | place at x = 0, in Å from the defect's middle | move to x = 1, in Å | moments at x = 0 and 1, in μB | Bader charges likewise", "nearest_atoms": ["Mg1 | 0.01 0.01 1.13 | 0.00 0.00 -0.09 | 0.07 0.00 | 1.73 1.72", "O1 | 0.08 1.91 1.06 | -0.01 0.02 0.10 | 0.02 0.00 | -1.45 -1.45", "O2 | 1.70 -0.89 1.07 | 0.01 0.00 0.09 | 0.01 0.00 | -1.45 -1.45", "O3 | -1.67 -0.96 1.01 | -0.02 -0.01 0.03 | 0.02 0.00 | -1.45 -1.45", "O4 | 0.10 0.06 3.16 | -0.01 -0.01 -0.03 | 0.00 0.00 | -1.40 -1.39", "In1 | -1.69 -0.98 -2.20 | 0.12 0.07 0.12 | 0.16 0.00 | 1.72 1.49", "In2 | 1.72 -0.98 -2.16 | -0.10 0.06 0.07 | 0.14 0.00 | 1.76 1.61", "In3 | 0.01 1.99 -2.17 | -0.01 -0.13 0.08 | 0.14 0.00 | 1.77 1.60", "O5 | 1.63 0.94 -3.08 | 0.06 0.03 -0.05 | 0.06 0.00 | -1.29 -1.30", "O6 | -1.62 0.94 -3.23 | -0.05 0.03 -0.06 | 0.05 0.00 | -1.32 -1.33", "O7 | 0.00 -1.88 -3.23 | 0.00 -0.05 -0.06 | 0.06 0.00 | -1.31 -1.33", "Ga1 | 1.71 -0.92 3.50 | -0.01 0.00 -0.07 | 0.00 0.00 | 1.97 1.98", "Ga2 | 0.06 1.94 3.51 | 0.00 0.00 -0.07 | 0.00 0.00 | 1.97 1.98", "O8 | -3.32 -1.92 -3.18 | 0.07 0.05 0.05 | 0.00 0.00 | -1.31 -1.31", "O9 | -1.61 -0.92 -5.38 | 0.00 0.00 -0.06 | 0.00 0.00 | -1.34 -1.34", "Zn1 | 0.01 3.83 -5.15 | 0.00 -0.03 0.05 | 0.00 0.00 | 1.36 1.35", "Zn2 | -3.33 -1.93 -5.17 | 0.02 0.02 0.06 | 0.00 0.00 | 1.36 1.35", "Zn3 | -1.69 -0.97 -7.77 | 0.00 0.00 0.01 | 0.00 0.00 | 1.35 1.36", "O10 | -0.07 3.77 -7.46 | 0.00 0.00 -0.02 | 0.00 0.00 | -1.34 -1.34", "O11 | -3.40 -1.97 -7.49 | -0.01 0.00 -0.03 | 0.00 0.00 | -1.34 -1.34"]}, "curves_in_HSE06": {"columns": "x | Q in u½Å | the cell's energy in eV above its own minimum, of Mg_Zn–v_O(+1) | of Mg_Zn–v_O(0). Brackets mark a point that the curve leaves out, as one charge's electrons are changing their state there or before it, and a dash one that wasn't obtained.", "points": ["-2.59 | -9.72 | 2.724 | –", "-1.97 | -7.39 | 1.472 | (2.429)", "-1.05 | -3.95 | 0.512 | (1.402)", "-0.46 | -1.72 | 0.120 | (0.910)", "0.00 | 0.00 | 0.000 | 0.519", "0.25 | 0.94 | 0.041 | 0.320", "0.50 | 1.88 | 0.168 | 0.154", "0.75 | 2.81 | 0.388 | 0.041", "1.00 | 3.75 | 0.703 | 0.000", "1.47 | 5.51 | 1.558 | 0.168", "1.87 | 7.03 | 2.575 | 0.621", "2.28 | 8.57 | (3.849) | 1.416", "2.70 | 10.15 | (5.155) | 2.616"]}, "host_crystal": {"primitive_cell_Å": ["6.6346 0.0248 0.0275", "-1.6479 2.8543 0.0000", "1.6985 0.9806 8.6074"], "supercell_matrix": [[-2, -3, 1], [0, 3, -1], [-1, -3, -1]], "nearest_image_Å": 13.2, "means_over_directions_in_r²SCAN": {"optical_permittivity": 4.05, "static_permittivity": 11.9, "mean_longitudinal_optical_phonon_meV": 70}, "masses_of_one_band_and_valley_in_HSE06": {"electron": {"density_of_states": 0.25, "harmonic_mean": 0.25}, "hole": {"density_of_states": 2.1, "harmonic_mean": 1.7}}}, "notes_on_the_results": {"notes_with_values_in_HSE06_unless_they_name_another_method": ["Mg_Zn–v_O(+1) is never the lowest charge (a negative U), by at least 0.04 eV: +2 and 0 are equal at 2.58 eV from the valence band's edge, though their lowest states and its own aren't all on one kind of site.", "This Mg_Zn–v_O(0) lies 0.03 eV above the lowest that was found at that charge, which lies on site 1 of O's 4 kinds (2 Ga and 2 Zn at a mean 1.99 Å in the crystal). The level between the two charges' lowest states, which needs a change of site, is at 2.53 eV from the valence band's edge.", "In the search for starts this pair at +1 and 0 lay above its separated parts at every Fermi level, so there it isn't bound, and would last only while they can't move."]}, "run_times": ["HSE06 relaxation and search for lower electronic states in our DFT code, 3 runs (167 atoms): 21 to 29 s each on one H200.", "HSE06 in our DFT code: both charges' relaxations, the points of both curves, and the searches for lower electronic states (167 atoms): 192 s on one H200.", "HSE06 relaxation of the perfect supercell, and band edges in the primitive cell, in our DFT code (168 atoms): 20 s on one H200.", "HSE06 electron–phonon couplings with the band edges in our DFT code (167 atoms): 144 s on one H200.", "DD-r²SCAN in our DFT code: both charges' relaxations, the points of both curves, and the searches for lower electronic states (167 atoms): 256 s on one H200.", "DD-r²SCAN relaxation of the perfect supercell, and band edges in the primitive cell, in our DFT code (168 atoms): 27 s on one H200.", "HISS in our DFT code: both charges' relaxations, the points of both curves, and the searches for lower electronic states (167 atoms): 240 s on one H200.", "HISS relaxation of the perfect supercell, and band edges in the primitive cell, in our DFT code (168 atoms): 41 s on one H200.", "r²SCAN in our DFT code: both charges' relaxations, the points of both curves, and the searches for lower electronic states (167 atoms): 750 s on 32 vCPUs (Intel Xeon).", "r²SCAN relaxation of the perfect supercell, and band edges in the primitive cell, in our DFT code (168 atoms): 18 s on 32 vCPUs (AMD EPYC)."]}